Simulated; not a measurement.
{"formula": "Hf3N2", "space_group": "R-3m", "property": "plasma frequency and Fermi velocity", "method": {"name": "r²SCAN", "program": "The DFT code and BoltzTraP2 26.3.1", "known_error": "In our tests on 28 metals, its plasma frequencies missed the measured ones by 13% in the median and were mostly too high, most of all in the magnets Fe and FeSn, at 1.7 and 2.6 times the measured."}, "notes": ["BoltzTraP2 interpolated the bands from 776 irreducible k-points. The sums over the Fermi surface are at 300 K, without spin–orbit coupling. The plasma frequency is Drude's, unscreened. All electrons are taken to have one mean free path λ, which isn't calculated. Correlations that make electrons heavier are left out."], "caution": "The crystal's structure or ground state is in some doubt; see the notes after the results.", "structure": {"cell": {"a": 3.209, "c": 23.318}, "sites": [["Hf", "3a", 0, 0, 0], ["Hf", "6c", 0, 0, 0.2205], ["N", "6c", 0, 0, 0.388]], "relaxed_in": "r²SCAN", "starting_structure": "a calculated one from the Materials Project"}, "values": {"plasma_frequency_eV": 3.56, "rms_fermi_velocity_1e5_m_per_s": 5.22, "resistivity_times_mean_free_path_1e-16_ohm_m2": 20.8, "lowest_plasma_frequency_eV": 3.22, "highest_plasma_frequency_eV": 4.15, "resistivity_times_mean_free_path_along_best_axis_1e-16_ohm_m2": 16.9, "resistivity_times_mean_free_path_along_worst_axis_1e-16_ohm_m2": 23.6}, "ground_state": {"method": "r²SCAN", "program": "dft", "energy_above_hull_meV_per_atom": 0, "magnetic_order": "none"}, "notes_on_the_results": {"notes": ["The plasma frequency is 3.22 eV in the ab plane and 4.15 along c, with a root mean square of 3.56.", "The resistivity times λ is 23.6 × 10⁻¹⁶ Ω m² in the ab plane and 16.9 along c, with a harmonic mean of 20.8.", "The remaining notes are on the crystal's structure and ground state.", "Learned potentials relaxed some other structures of this formula and put them higher, and DFT didn't calculate them, so one may still be lower."]}, "run_times": {"this_property": ["r²SCAN single point with band energies, 4 runs (5 atoms, 722 k-points): from 8 s (bands at 112 k-points) to 16 s (bands at 320 k-points) on 4 vCPUs (AMD EPYC), summing to 52 s.", "r²SCAN single point with band energies (5 atoms, 722 k-points, bands at 776 k-points): 10 s on 16 vCPUs (AMD EPYC).", "BoltzTraP2, band interpolation and Boltzmann transport, 3 runs (5 atoms, 3 bands): from 6 s (112 irreducible k-points) to 6 s (776 irreducible k-points) on 4 vCPUs (Intel Xeon), summing to 18 s.", "Together these used 7.3 vCPU-minutes."]}}